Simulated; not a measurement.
{"material": "amorphous Si₇₁B₂₉ oxide", "nominal_atomic_percent": {"B": 10.16, "O": 64.97, "Si": 24.87}, "how_its_cells_were_made": "The learned potential PET-MAD-S 1.6 cooled 6 melts of about 99 atoms (starting temperature 4400 to 4500 K) at 120 K/ps, with its pressure corrected to DFT's, to 45% of their starting temperature, and then to 300 K in a few ps. VASP, in r²SCAN+rVV10 without spin, then relaxed each glass's atoms and volume at 0 K. Springs kept the hot anions from pairing. So fast a quench leaves more disorder than a real glass has, and the composition may really crystallise or unmix.", "caution": "Some of these results are doubtful; see the notes after them.", "cell": "Number 3 of 6. One cell's values scatter about the glass's.", "atoms_in_the_cell": {"B": 10, "O": 65, "Si": 25}, "structure": {"method": "A learned potential's quench, last relaxed in r²SCAN+rVV10 by our DFT code.", "cubic_cell_side_angstrom": 11.524, "positions_angstrom": {"B": [[2.69, 8.18, 2.87], [2.25, 3.5, 7.33], [9.2, 4.1, 7.22], [8.6, 4.54, 1.16], [1.81, 0.7, 0.26], [5.99, 7.77, 5.81], [7.91, 2.77, 11.12], [8.93, 9.79, 10.53], [2.26, 0.8, 2.68], [1.28, 0.08, 5.01]], "O": [[3.43, 1.49, 2.61], [5.85, 11.11, 7.71], [8.5, 9.39, 1.93], [1.77, 2.04, 11.49], [6.24, 0.05, 5.16], [3.4, 9.4, 0.3], [8.18, 1.44, 11.03], [1.02, 10.26, 5.05], [7.33, 4.7, 1.63], [7.1, 7.21, 0.96], [10.8, 1.5, 0.01], [10.93, 10.22, 2.38], [1.69, 0.27, 1.55], [3.32, 10.41, 7.96], [9.64, 5.23, 1.7], [8.85, 3.57, 0.22], [5.02, 7.19, 5.01], [9.65, 10.81, 10.93], [9.84, 3.36, 3.47], [6.05, 9.58, 0.9], [5.35, 5.29, 0.09], [11.33, 1.81, 8.28], [4.32, 0.93, 9.37], [10.02, 4.1, 8.31], [1.42, 8.67, 7.05], [2.23, 6.89, 3.05], [5.84, 9.08, 6.1], [4.25, 3.5, 10.04], [5.65, 4.77, 6.12], [4.0, 8.46, 2.93], [9.09, 0.4, 1.77], [5.29, 6.14, 2.58], [3.14, 3.85, 6.33], [7.89, 4.84, 4.7], [10.41, 9.17, 6.02], [5.08, 10.15, 10.04], [1.01, 4.05, 7.51], [0.72, 9.11, 0.34], [0.2, 3.63, 10.16], [7.72, 2.18, 4.55], [5.99, 1.21, 2.82], [2.6, 2.57, 8.27], [4.68, 0.2, 0.68], [0.66, 10.87, 8.17], [5.13, 2.72, 7.64], [7.04, 6.99, 6.21], [6.53, 8.36, 3.22], [0.12, 3.56, 1.4], [0.53, 7.54, 4.9], [9.17, 10.76, 4.21], [9.53, 3.37, 6.1], [5.1, 2.45, 5.01], [8.05, 4.84, 7.29], [5.0, 2.81, 0.97], [1.66, 0.68, 3.87], [1.83, 9.22, 2.68], [1.91, 8.99, 9.6], [1.89, 11.29, 10.8], [8.08, 10.3, 6.55], [11.32, 7.62, 2.35], [0.14, 5.27, 3.45], [6.77, 3.26, 10.6], [8.27, 8.84, 10.18], [1.15, 0.89, 6.11], [10.23, 0.2, 6.52]], "Si": [[4.81, 10.21, 0.11], [9.38, 10.56, 2.62], [4.63, 11.0, 8.75], [7.14, 5.37, 6.06], [5.18, 7.49, 3.45], [0.65, 6.79, 3.47], [5.33, 3.72, 11.2], [7.08, 8.65, 1.71], [11.45, 3.4, 8.57], [0.47, 8.9, 5.76], [0.31, 2.76, 11.52], [4.79, 1.42, 1.75], [0.08, 0.57, 7.3], [9.44, 0.7, 0.21], [6.26, 5.87, 1.31], [6.26, 1.48, 4.4], [9.48, 10.48, 5.8], [0.4, 9.06, 1.92], [4.1, 2.42, 8.85], [1.85, 9.76, 8.18], [10.74, 4.34, 2.5], [1.99, 9.67, 11.06], [6.5, 10.52, 6.36], [4.74, 3.44, 6.24], [8.74, 3.43, 4.66]]}}, "density": {"method": "The volume that VASP's r²SCAN+rVV10 gave after the learned potential's quench.", "known_error": "It was 4% from the measured density (root mean square) in 45 oxide glasses and dense films.", "g_per_cm3": 2.01}, "thermal_conductivity": {"method": "Calculated by the harmonic theory of Allen and Feldman, in r²SCAN+rVV10 without spin, by our plane-wave PAW DFT code. That relaxed the cell's atoms again at its volume, to 0.003 eV/Å, and found its force constants by perturbation theory, at 500 eV and Γ. They were interpolated to 4×4×4 wavevectors, with the long-ranged forces of the Born charges. A mode's diffusivity sums its couplings to the others by the heat flux, and we gave that sum's delta function a Gaussian's standard deviation of 1.6 meV, which is four spacings of the lower half of the modes. The modes have Bose–Einstein statistics, and the structure is frozen at every temperature. Anharmonicity, the long free paths of sound waves, any electrons' heat and a film's interfaces are left out.", "known_error": "It usually reads low, and it failed its check on films. For about 55 bulk oxide glasses at room temperature, it gave a median 0.8 of the measured value, and 0.65 to 1.1 for eight in ten. About a quarter of those were measured as diffusivities, which we multiplied by our own heat capacities. For 19 oxide and nitride films the median was 0.8 too, but that range was 0.5 to 1.6, and it predicted the changes between one laboratory's films no better than assuming none. In–Zn and In–Ga–Zn oxides read 0.45 to 0.75, and no oxide of Hf or Zr could be checked. Other temperatures are nearly unchecked, and the cold values can be much lower still, as Si₃N₄'s was at 100 K.", "at_300_k_w_per_m_k": 0.717, "along_x_y_and_z_at_300_k_w_per_m_k": [0.724, 0.645, 0.783], "by_temperature_w_per_m_k": {"100 K": 0.354, "150 K": 0.49, "200 K": 0.589, "250 K": 0.662, "300 K": 0.717, "400 K": 0.796, "500 K": 0.847, "600 K": 0.881}}, "dielectric_response": {"method": "Perturbation theory in r²SCAN+rVV10 by our DFT code, on a shifted 2×2×2 mesh, with the ions' part from the harmonic modes at Γ. One soft mode can dominate that part in a cell.", "known_error": "These weren't themselves checked against measurements. In 356 oxide cells both constants were a median 2% above those of a method in VASP, whose static constant erred by about 25% against measured oxides. That one was 1.6 to 1.8 times too high for five of nine films with much La or Zr, and only 0.4 to 0.6 of the four highest measured constants, those of Nb₂O₅, SrTa₂O₆, LaLuO₃ and a bismuth borate.", "electronic_dielectric_constant": 2.05, "static_dielectric_constant": 3.49, "mean_born_charges_e": {"B": 2.06, "O": -1.54, "Si": 3.18}}, "notes_on_the_results": {"caution": ["In this cell, as last relaxed in r²SCAN+rVV10 by our DFT code, boron has only two neighbours within 2 Å at 1 of 10 sites. The learned potential's fast quench often leaves such atoms, which a real glass needn't have. In r²SCAN+rVV10, cells with them typically have a harmonic mode at 1,800 to 2,100 cm⁻¹, which cells without them lack."]}, "run_times": ["r²SCAN+rVV10 relaxation, perturbation theory with a field and Allen–Feldman sums in our DFT code (100 atoms): 421 s on 16 vCPUs (AMD EPYC)."]}